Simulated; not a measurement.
{"formula": "C11H12N4O7S", "space_group": "P1", "property": "band gap", "method": {"name": "HSE06, without phonons or spin–orbit coupling, but for the values that name the coupling", "program": "dft", "known_error": ""}, "notes": ["Coordinates of k are in the reciprocal axes of the conventional cell."], "values": {"band_gap_eV": 2.57, "gap_type": "indirect", "valence_top_at": "Γ", "conduction_bottom_at": "zone-boundary point k = (0.5, 0.5, 0.5)", "least_direct_gap_eV": 2.61, "least_direct_gap_at": "zone-boundary point k = (0.5, 0.5, 0.5)", "band_gap_with_spin_orbit_eV": 2.57}, "structure": {"cell": {"a": 5.894, "b": 8.196, "c": 14.318, "alpha": 79.65, "beta": 88.91, "gamma": 82.95}, "sites": [["C", "1a", 0, 0, 0], ["C", "1a", -0.0206, 0.5896, 0.4143], ["C", "1a", 0.0029, 0.52, 0.5201], ["C", "1a", 0.0744, 0.0239, 0.1612], ["C", "1a", 0.0821, 0.4463, 0.3634], ["C", "1a", 0.1122, 0.5061, 0.2603], ["C", "1a", 0.1315, 0.0497, 0.0645], ["C", "1a", 0.3157, 0.3802, 0.4101], ["C", "1a", 0.5253, 0.8284, 0.6496], ["C", "1a", 0.572, 0.9025, 0.5461], ["C", "1a", 0.5713, 0.8984, 0.8117], ["C", "1a", 0.5913, 0.9559, 0.7083], ["C", "1a", 0.5885, 0.3376, 0.0019], ["C", "1a", 0.6477, 0.3654, 0.9056], ["C", "1a", 0.718, 0.3862, 0.0674], ["C", "1a", 0.7641, 0.8811, 0.1288], ["C", "1a", 0.808, 0.9151, 0.029], ["C", "1a", 0.8267, 1.0011, 0.6754], ["C", "1a", 0.8298, 0.4505, 0.8743], ["C", "1a", 0.8928, 0.9393, 0.1935], ["C", "1a", 0.9104, 0.4713, 0.0396], ["C", "1a", 0.9573, 0.5066, 0.9401], ["H", "1a", -0.0306, 0.3484, 0.3744], ["H", "1a", -0.0037, 0.6154, 0.5645], ["H", "1a", 0.0408, 0.0242, 0.9253], ["H", "1a", 0.0788, 0.8047, 0.4263], ["H", "1a", 0.1685, 0.5821, 0.0876], ["H", "1a", 0.242, 0.5896, 0.2387], ["H", "1a", 0.2802, 0.1091, 0.0402], ["H", "1a", 0.3435, 0.8139, 0.658], ["H", "1a", 0.3702, 0.2503, 0.4058], ["H", "1a", 0.4476, 0.4579, 0.382], ["H", "1a", 0.4311, 0.9953, 0.5168], ["H", "1a", 0.4163, 0.8441, 0.837], ["H", "1a", 0.439, 0.2783, 0.0252], ["H", "1a", 0.4664, 0.0678, 0.6899], ["H", "1a", 0.5408, 0.81, 0.9845], ["H", "1a", 0.6067, 0.8075, 0.5016], ["H", "1a", 0.5966, 0.5897, 0.6542], ["H", "1a", 0.6747, 0.3619, 0.1417], ["H", "1a", 0.7981, 0.624, 0.3951], ["H", "1a", 0.8642, 0.1212, 0.6893], ["H", "1a", 0.8722, 0.4776, 0.7999], ["H", "1a", 0.8527, 0.9147, 0.2682], ["H", "1a", 0.8771, 0.434, 0.543], ["H", "1a", 0.962, 0.9022, 0.7035], ["O", "1a", 0.0246, 0.9149, 0.5213], ["O", "1a", 0.1085, 0.7233, 0.3843], ["O", "1a", 0.1452, 0.0752, 0.3101], ["O", "1a", 0.1768, 0.6239, 0.8173], ["O", "1a", 0.247, 0.6607, 0.9596], ["O", "1a", 0.2578, 0.2378, 0.5911], ["O", "1a", 0.3447, 0.2378, 0.8685], ["O", "1a", 0.3821, 0.1482, 0.1967], ["O", "1a", 0.4474, 0.4984, 0.5597], ["O", "1a", 0.473, 0.7263, 0.1118], ["O", "1a", 0.5523, 0.7608, 0.2535], ["O", "1a", 0.5799, 0.318, 0.7559], ["O", "1a", 0.6621, 0.6747, 0.6807], ["O", "1a", 0.767, 0.1824, 0.4999], ["N", "1a", -0.0104, 0.4576, 0.2004], ["N", "1a", 0.0359, 0.5144, 0.107], ["N", "1a", 0.1368, 0.6019, 0.9027], ["N", "1a", 0.2088, 0.0858, 0.2276], ["N", "1a", 0.5157, 0.304, 0.8385], ["N", "1a", 0.5868, 0.7846, 0.1677], ["N", "1a", 0.678, 0.8719, 0.9632], ["N", "1a", 0.725, 0.9196, 0.8688], ["S", "1a", 0.2789, 0.3994, 0.5332], ["S", "1a", 0.8188, 0.0119, 0.5491]], "relaxed_in": "r²SCAN+rVV10", "starting_structure": "a measured one from the Crystallography Open Database"}, "ground_state": {"method": "r²SCAN+rVV10", "program": "dft", "energy_above_hull_meV_per_atom": 439, "band_gap_eV": 1.87, "magnetic_order": "none"}, "notes_on_the_results": {"notes": ["Spin–orbit coupling doesn't change the gap in r²SCAN on this structure, and so is taken not to change HSE06's.", "The remaining notes are on the crystal's structure and ground state.", "Its volume ends 5% smaller than in the measured structure from which it began. The calculation leaves out thermal and zero-point expansion."]}, "run_times": {"this_property": ["HSE06 single point with band energies (70 atoms, 18 k-points, bands at 6 k-points): 2.2 min on 32 vCPUs (Intel Xeon).", "r²SCAN single point, 2 runs (70 atoms): 27 s (18 k-points) and 80 s (64 k-points) on 16 vCPUs (Intel Xeon).", "r²SCAN single point with band energies, 2 runs (70 atoms, 18 k-points): 63 s (bands at 31 k-points) and 67 s (bands at 70 k-points) on 16 vCPUs.", "r²SCAN+SOC single point with band energies (70 atoms, 18 k-points, with a search for the band edges over many further k-points): 5.5 min on 16 vCPUs (Intel Xeon).", "Together these used 3.7 vCPU-hours.", "Of these, the runs added for a study of the band edges with spin–orbit coupling (methods run: r²SCAN, r²SCAN+SOC) used 2.5 vCPU-hours.", "A calculation may also rest on runs that weren't added for it."]}}